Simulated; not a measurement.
{"property": "core-level binding energies and their shifts (XPS)", "molecule": "P(OMe)3", "molecule_name": "trimethoxyphosphine", "structure_from": "One conformer of a single free molecule, which r²SCAN+rVV10 in our DFT code relaxed from the learned potential OrbMol's. Some such vapours are largely dimers, and some of these compounds may never have been made.", "series": ["Core levels of compounds of P, as free molecules, changing the ligands", "Core levels of the compounds M(OMe)3, as free molecules, changing the central atom M"], "definition": "A binding energy is the energy that takes one electron out of that atom's core shell, with the other electrons relaxed and the nuclei held, as in the main line of an X-ray photoelectron spectrum (XPS). It counts from the vacuum level. A shift is this line less the other, so that a positive one is a higher binding energy. Its initial-state part is the change in the depth of the shell's Kohn–Sham level without a hole, and its final-state part is the rest, which is negative where the hole is better screened. Satellites, multiplets and vibrations are left out.", "method": "Plane-wave PAW DFT in VASP 6.6.1, in r²SCAN, HSE06, RPBE and PBEsol, all on that one structure, with a cutoff of 450 eV, real-space projectors, Gaussian smearing of 0.05 eV and a cube 17 Å wide, with the Coulomb kernel cut off. The PAW files are P_GW, C, O and H. Each energy is the difference of two self-consistent total energies, with and without the hole (ΔSCF). The hole is spherical and has no spin, and the rest of the core is frozen. The runs have no spin. The electron leaves the molecule. With a hole the bands' fillings are held, with few or no empty bands, so VASP's warnings of too few bands and of their order are expected. The energy is minimised until a step gains under 3 meV, or for at most 40 steps (twice, if those still gain over 30), in PBEsol from the ground state's orbitals, and then in each other functional from the last one's. That aims at the state which grows out of the ground state, though where the hole pulls an empty level down, electrons can drift into it. Charges are Bader's, from critic2, and count the hole's own. They're only a rough guide to a shift, since a hole makes its atom's basin swell, and the border between two atoms of one element moves easily.", "scale": "The calculation gives only differences, so each functional is made to match one measured line of each element, which no shift depends on: P 2p3/2 at 137.04 eV in PH3 gas (our estimate from the 136.87 eV of Perry et al., 1974, on a later calibration); C 1s at 290.84 eV in CH4 gas (as given by Wang and Chong, 2025); O 1s at 539.9 eV in H2O gas (as given by Ozaki et al., 2016).", "known_errors": "Our lab check was on free molecules. r²SCAN missed 90 measured shifts between two gases or two atoms of one by 0.14 eV on average, or 7% of their mean size (HSE06 by 0.16 eV, RPBE by 0.21 eV and PBEsol by 0.17 eV), and by 0.8 at most, and had the right sign in 86 of the 86 of 0.2 eV or more. That met our own marks. On the molecules by which we chose the PAW files, r²SCAN's shifts differed on average from those of all-electron PySCF, whose whole core relaxes, by 0.25 eV for P (7%; 6 molecules; 0.10 eV in the final-state part alone), 0.05 eV for C (1%; 10 molecules; 0.03 eV in the final-state part alone) and 0.03 eV for O (2%; 8 molecules; 0.05 eV in the final-state part alone). A line also depends on its structure: bonds 0.02 Å shorter moved one molecule's Hf 4f by 0.22 eV.", "lines": [{"line": "P 2p3/2", "atom": "P1", "which_is": "P bonded to 3 O", "atoms_like_it_with_itself": 1, "bond_lengths_ang": {"O": [1.61, 1.63, 1.65]}, "binding_energy_eV": {"r²SCAN": 138.21, "HSE06": 138.35, "RPBE": 138.02, "PBEsol": 138.11}, "shifts": [{"from": "free PH3's P bonded to 3 H", "eV": {"r²SCAN": 1.17, "HSE06": 1.31, "RPBE": 0.98, "PBEsol": 1.07}, "initial-state_part_in_r²SCAN_eV": 1.56, "final-state_part_in_r²SCAN_eV": -0.39}], "in_r²SCAN": {"bader_charge_without_and_with_the_hole_e": [2.27, 2.25]}}, {"line": "C 1s", "atom": "C2", "which_is": "C bonded to 3 H and O", "atoms_like_it_with_itself": 3, "bond_lengths_ang": {"H": [1.09, 1.09, 1.09], "O": [1.43]}, "binding_energy_eV": {"r²SCAN": 292.33, "HSE06": 292.36, "RPBE": 292.21, "PBEsol": 292.29}, "shifts": [{"from": "free CH4's C bonded to 4 H", "eV": {"r²SCAN": 1.49, "HSE06": 1.52, "RPBE": 1.37, "PBEsol": 1.45}, "initial-state_part_in_r²SCAN_eV": 1.96, "final-state_part_in_r²SCAN_eV": -0.47}], "in_r²SCAN": {"bader_charge_without_and_with_the_hole_e": [0.45, -0.62], "range_of_the_like_atoms'_initial-state_shifts_from_this_one_eV": [-0.15, 0.03]}}, {"line": "O 1s", "atom": "O3", "which_is": "O bonded to C and P", "atoms_like_it_with_itself": 3, "bond_lengths_ang": {"C": [1.43], "P": [1.63]}, "binding_energy_eV": {"r²SCAN": 538.22, "HSE06": 538.19, "RPBE": 538.11, "PBEsol": 538.33}, "shifts": [{"from": "free H2O's O bonded to 2 H", "eV": {"r²SCAN": -1.68, "HSE06": -1.71, "RPBE": -1.79, "PBEsol": -1.57}, "initial-state_part_in_r²SCAN_eV": 0.24, "final-state_part_in_r²SCAN_eV": -1.92}], "in_r²SCAN": {"bader_charge_without_and_with_the_hole_e": [-1.33, -0.76], "range_of_the_like_atoms'_initial-state_shifts_from_this_one_eV": [-0.01, 0.04]}}], "agreement_of_the_functionals": {"shifts_whose_sign_they_agree_on": 3, "shifts_whose_sign_they_disagree_on": 0, "their_mean_span": "0.23 eV, or 16% of the shifts' mean size"}, "structure": {"about": "In Å. The atoms with lines are numbered.", "atoms": ["P1 0.00 0.00 0.00", "C2 0.32 2.23 1.31", "O3 0.55 1.53 0.09", "C -2.53 -0.67 -0.09", "O -1.59 0.40 -0.12", "H -3.49 -0.26 0.21", "H -2.23 -1.44 0.63", "H -2.63 -1.13 -1.08", "C 0.18 0.62 -2.59", "O 0.43 -0.31 -1.52", "H 0.93 1.41 -2.57", "H -0.82 1.05 -2.50", "H 0.26 0.05 -3.51", "H -0.72 2.56 1.38", "H 0.98 3.10 1.31", "H 0.56 1.61 2.18"]}, "run_times": ["the ground state of a molecule in VASP, in PBEsol and then RPBE and then r²SCAN and then HSE06 (16 atoms): 234 s on 16 vCPUs (AMD EPYC).", "a core hole of a molecule in VASP, in PBEsol and then RPBE and then r²SCAN and then HSE06, 3 runs (16 atoms): 150 to 415 s each on 16 vCPUs (AMD EPYC, Intel Xeon)."]}